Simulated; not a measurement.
{"formula": "SrLa2HfO6", "space_group": "R3", "property": "dielectric response", "method": {"name": "r²SCAN perturbation theory, at 0 K", "program": "dft", "known_error": "In our tests against measurements, in r²SCAN, electronic permittivities under 5, in transition metals' compounds, were typically 10% off (4 crystals), and static ones under 20 were 4% off (85, mostly measured at room temperature)."}, "notes": ["The indices and the reflectance, at normal incidence, hold well below the gap and above the vibrations, and the polarisability is by Clausius and Mossotti's relation. A single permittivity is a mean over directions, and the single index and the reflectance follow from the mean electronic permittivity. The principal indices are listed lowest first, and the birefringence is their spread.", "Tensors have x along a and y in the plane of a and b, and a Born tensor is that of the atom at its site's listed position, with a row for each direction of the field. An element's sites are numbered in the structure's order.", "The listed frequencies are harmonic, at Γ and transverse, with each degenerate set given once. Stability away from Γ wasn't calculated.", "The static permittivity is for a cell that keeps its shape, so it leaves out any part from a piezoelectric strain.", "The values leave out spin–orbit coupling.", "The remaining notes are on the crystal's structure and ground state.", "The gap in r²SCAN is typically 20 to 30% too narrow, by our tests."], "structure": {"cell": {"a": 6.019, "c": 15.192}, "sites": [["Sr", "3a", 0, 0, 0], ["La", "3a", 0, 0, 0.228], ["La", "3a", 0, 0, 0.7294], ["Hf", "3a", 0, 0, 0.5098], ["O", "9b", 0.0538, 0.3409, 0.1129], ["O", "9b", 0.0648, 0.6626, 0.2699]], "relaxed_in": "r²SCAN", "starting_structure": "a calculated one from the Alexandria database"}, "values": {"static_permittivity": 18.8, "electronic_permittivity": 4.03, "ionic_permittivity": 14.7, "refractive_index": 2.01, "principal_refractive_indices": [1.97, 2.026, 2.026], "birefringence": 0.056, "reflectance_below_the_gap": 0.112, "electronic_polarisability_Å3_per_formula_unit": 19.1, "static_permittivity_tensor": [[18.3, 0, 0], [0, 18.3, 0], [0, 0, 19.7]], "electronic_permittivity_tensor": [[4.11, 0, 0], [0, 4.11, 0], [0, 0, 3.88]], "born_charges_e": [{"site": "Sr", "mean": 2.58, "tensor": [[2.66, 0.04, 0], [-0.04, 2.66, 0], [0, 0, 2.41]]}, {"site": "La1", "mean": 4.07, "tensor": [[4.5, -0.25, 0], [0.25, 4.5, 0], [0, 0, 3.2]]}, {"site": "La2", "mean": 4.19, "tensor": [[4.14, 0, 0], [0, 4.14, 0], [0, 0, 4.29]]}, {"site": "Hf", "mean": 4.77, "tensor": [[4.93, 0.31, 0], [-0.31, 4.93, 0], [0, 0, 4.46]]}, {"site": "O1", "mean": -2.58, "tensor": [[-2.55, -0.3, -0.63], [-0.28, -2.92, -0.41], [-0.79, -0.49, -2.26]]}, {"site": "O2", "mean": -2.63, "tensor": [[-3.12, 0.41, 0.1], [0.45, -2.23, 0.38], [0.06, 0.38, -2.53]]}], "infrared_active_frequencies_cm-1": [106, 134, 150, 155, 177, 184, 224, 252, 254, 301, 305, 318, 387, 419, 447, 467, 528, 637], "permittivity_that_each_adds": [0.29, 0.48, 0.68, 0.94, 1.77, 0.74, 0.43, 2.09, 1.94, 0.1, 4.21, 0.16, 0.38, 0.32, 0.08, 0.12, 0.0, 0.0], "other_optical_frequencies_cm-1": [], "highest_polar_longitudinal_frequency_cm-1": 639}, "ground_state": {"method": "r²SCAN", "program": "dft", "energy_above_hull_meV_per_atom": 75, "magnetic_order": "none"}, "notes_on_the_results": {"notes": ["Of the 14.7 that the ions add to the mean permittivity, 4.21 comes from the vibration at 305 cm⁻¹ (kinetic energy 88% O), 2.09 from that at 252 cm⁻¹ (84% O and 12% Hf) and 1.94 from that at 254 cm⁻¹ (65% O and 29% Hf). The lowest vibration that adds 0.1 or more is at 106 cm⁻¹ (68% La and 22% Hf), and adds 0.29. The polar vibrations' mean frequency, weighted by what each adds and taken over inverse squares, is 213 cm⁻¹.", "The lowest optical vibration's kinetic energy is 68% La and 22% Hf, and the highest one's 100% O."]}, "run_times": {"this_property": ["r²SCAN DFPT Γ-point phonons, permittivity and Born charges with their ground state (10 atoms, 4×4×4 k-mesh, further k-points of its own for the field's response): 28 s on 16 vCPUs (Intel Xeon)."]}}